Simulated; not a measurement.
{"formula": "Cs3InS3", "space_group": "C2/m", "property": "Bader charges", "method": {"name": "r²SCAN+rVV10, with Bader's analysis of the density", "program": "our DFT code", "known_error": "In our tests on over 100 crystals, our DFT code's and VASP's mean charges of an element differed by 0.01 e in the median, and by about 0.3 e at most, in perchlorates, where our DFT code's match a calculation with all the electrons."}, "notes": ["Sites are numbered by element in the order of the structure's list, and are given only where an element's atoms differ by 0.05 e or more.", "A Bader charge is not an oxidation state: in a salt it's usually smaller, and in an alloy it also counts how the atoms share the space.", "Our own script averages the atoms' charges, and gives any maximum of the density on a bond between two like atoms of a non-metal or metalloid to those atoms.", "The remaining notes are on the crystal's structure and ground state.", "The gap in r²SCAN+rVV10 is typically 20 to 30% too narrow, by our tests."], "caution": "The crystal's structure or ground state is in some doubt; see the notes after the results.", "values": {"mean_charges_e": {"Cs": 0.79, "In": 1.25, "S": -1.21}, "charges_of_unlike_sites_e": {"S1": -1.17, "S2": -1.23}, "mean_basin_volumes_Å3": {"Cs": 39.8, "In": 19.2, "S": 38.5}}, "structure": {"cell": {"a": 9.286, "b": 13.685, "c": 8.323, "beta": 103.55}, "sites": [["Cs", "4g", 0, 0.1741, 0], ["Cs", "4h", 0, 0.2572, 0.5], ["Cs", "4i", 0.3847, 0, 0.1492], ["In", "4i", 0.1688, 0, 0.6523], ["S", "4i", 0.1036, 0, 0.3396], ["S", "8j", 0.2063, 0.3538, 0.2201]], "relaxed_in": "r²SCAN+rVV10", "starting_structure": "a calculated one, made by putting other elements into a structure from the Materials Project or the Crystallography Open Database and relaxing it with the learned potential PET-OMat"}, "ground_state": {"method": "r²SCAN+rVV10", "program": "our DFT code", "energy_above_hull_meV_per_atom": 0, "magnetic_order": "none"}, "notes_on_the_results": {"notes": ["The remaining notes are on the crystal's structure and ground state.", "Learned potentials relaxed some other structures of this formula and put them higher, and DFT didn't calculate them, so one may still be lower."]}, "run_times": {"this_property": ["Our DFT code, r²SCAN+rVV10 single point with Bader charges (14 atoms, 84 k-points): 16 s on 16 vCPUs (Intel Xeon)."]}}